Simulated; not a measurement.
{"formula": "PbS", "space_group": "Fm-3m", "property": "a dopant's or impurity's charge states, levels and formation energy", "of": {"defect": "interstitial Ni"}, "series": ["Guests between the atoms in PbS (Fm-3m)", "Ni between the atoms in different crystals"], "results": {"r²SCAN+rVV10": {"method": {"name": "r²SCAN+rVV10 supercell at one k-point, searched from several starting structures in PBEsol, corrected for its size, and set against HSE06's band edges, with the energies of the states that are stable or nearly so from a larger supercell of 128 atoms at four k-points", "program": "VASP 6.6.1 for the supercells and the alignment of the band edges, and our DFT code for the host's permittivities, gap in HSE06 and competing phases, with our own scripts for the search, the relaxations and the size correction", "known_error": "As it's run here, against 10 measured levels of interstitials (all in Si or Ge), this method was 0.08 eV off on average, or 7% of the gap (18% at worst), where guessing mid-gap is 27% off. Any that it didn't find in the gap (2) count as at its edge. That passed our mark. For impurities of all sorts it missed our pass mark in Ge, since it lacked over a fifth of the levels and it often mistook the change from one guest to another: 29 levels were 24% of the gap off on average, and mostly too high. The tests of the method as it's run here weren't blind: the calculation, and our rules for which values count, were refined after results on those cases had been seen, though nothing was fitted to them. Formation energies were checked only for 8 interstitial 3d metals in Si, and were 0.43 eV (16%) from measured ones on average, and mostly too low.", "formation_energies": "They are VASP's, all raised by 0.01 eV, which is our DFT code's difference from it on single points at a charge of 0, each with its own elements. That is because VASP's PAW files here are lighter."}, "values": {"host_band_gap_in_HSE06_eV": 0.8, "stable_charges": [2, 1, 0], "further_charges_may_be_stable": true, "transition_levels": [{"charges": "+2/+1", "above_valence_band_eV": 0.01, "below_conduction_band_eV": 0.79}, {"charges": "+1/0", "above_valence_band_eV": 0.35, "below_conduction_band_eV": 0.45}], "formation_energy_with_fermi_level_at_valence_band_top_eV": {"+2": 0.94, "+1": 0.95, "0": 1.3}, "formation_energy_with_fermi_level_in_mid_gap_eV": 1.3, "growth_for_these_energies": {"favours_the_defect": "most", "chemical_potentials_from_elements_at_0_K_eV": {"Ni": -0.01}, "in_equilibrium_with": ["solid Ni₃Pb₂S₂ from the Materials Project"]}, "unpaired_electrons": {"+2": 2, "+1": 1, "0": 0}, "capture_of_a_carrier": {"check_of_the_relaxation_energy": {"method": "r²SCAN+rVV10 in VASP, on its own structures, corrected for each cell's size", "in_the_first_supercell_at_one_k_point_eV": 0.33, "in_128_atoms_with_four_k_points_eV": 0.36}, "charge_before": 1, "captures": "electron", "zero_phonon_line_eV": 0.45, "relaxation_energy_eV": 0.33, "huang_rhys_factor": null, "classical_barrier_to_nonradiative_capture_eV": 0.01, "emission_peak_if_radiative_eV": null, "emission_width_at_300_K_eV": null}}, "bader_charges": {"method": "Bader's partition of r²SCAN+rVV10's density in our DFT code, on VASP's structures and spins, in units of e. They are usually much smaller than formal charges.", "by_the_cell's_charge": {"+2": {"guest": 0.65, "nearest_neighbours": [{"element": "Pb", "count": 1, "mean_charge": 1.01, "in_the_perfect_crystal": 1.06}, {"element": "S", "count": 4, "mean_charge": -1.0, "in_the_perfect_crystal": -1.06}]}, "+1": {"guest": 0.41, "nearest_neighbours": [{"element": "Pb", "count": 1, "mean_charge": 0.94, "in_the_perfect_crystal": 1.06}, {"element": "S", "count": 3, "mean_charge": -1.0, "in_the_perfect_crystal": -1.06}]}, "0": {"guest": 0.11, "nearest_neighbours": [{"element": "Pb", "count": 2, "mean_charge": 0.91, "in_the_perfect_crystal": 1.06}, {"element": "S", "count": 2, "mean_charge": -0.99, "in_the_perfect_crystal": -1.06}]}}}, "second_code": {"method": "Our DFT code repeated the stable states in r²SCAN+rVV10 as single points on VASP's structures and spins, with its own PAW files and its own energies of the elements. It then searched each for a lower electronic state, with the spin free and the atoms held. The structures, the band edges, any change in a larger supercell and any hydrogen-like estimate are taken from the first calculation, so those aren't checked.", "levels_above_valence_band": {"(+2/+1)": {"VASP_eV": 0.01, "dft_eV": 0.03, "difference_as_percent_of_the_gap": 2.0}, "(+1/0)": {"VASP_eV": 0.35, "dft_eV": 0.37, "difference_as_percent_of_the_gap": 2.5}}, "formation_energy_from_the_elements_in_mid_gap": {"VASP_eV": 1.29, "dft_eV": 1.29, "difference_as_percent": 0.5}, "search_by_charge": {"+2": "It found no state more than 0.05 eV lower.", "+1": "It found no state more than 0.05 eV lower.", "0": "It found no state more than 0.05 eV lower."}}, "g0w0": {"method": "Our DFT code ran G₀W₀ from r²SCAN, without spin–orbit coupling, on the host's own cell, with a k-mesh of 4×4×4, and on the defect's closed shells, with the supercell's 54 sites and one k-point. A closed shell's quasiparticle gives the level with the atoms held, and our own code corrects that for the cell's size, taking its charge as a point. VASP's energy of the relaxation that follows is added where an electron leaves, and subtracted where one arrives. A level that takes several electrons at once is the mean of its steps. These levels weren't converged in the cell's size or checked against measurements, and a d or f level can depend strongly on the functional from which G₀W₀ starts.", "host's_gap_eV": 0.97, "levels": {"(+1/0)": {"r²SCAN+rVV10's_level_as_percent_of_HSE06's_gap": 44, "G₀W₀'s_level_above_its_valence_band_eV": 0.58, "as_percent_of_its_gap": 60, "steps": [{"from_charge": 0, "to_charge": 1, "G₀W₀'s_level_with_the_atoms_held_eV": 0.0, "r²SCAN+rVV10's_relaxation_energy_eV": 0.55, "change_in_a_larger_supercell_eV": 0.03}]}}}}, "HSE06": {"method": {"name": "HSE06 supercell at one k-point, with the atoms relaxed from where r²SCAN+rVV10 left them after a search in PBEsol, and corrected for its size, with r²SCAN+rVV10's changes of energy in a larger supercell of 128 atoms at four k-points", "program": "Our DFT code, after the semilocal runs in VASP 6.6.1, with our own scripts for the search, the relaxations and the size correction", "known_error": "As it's run here, against 9 measured levels of interstitials (all in Si or Ge), this method was 0.13 eV off on average, or 12% of the gap (28% at worst), where guessing mid-gap is 26% off. Any that it didn't find in the gap (2) count as at its edge. That missed our pass mark, since it lacked over a fifth of the levels. It gave no value for 1 more. For impurities of all sorts it missed our pass mark in Ge, since it lacked over a fifth of the levels and it often mistook the change from one guest to another: 30 levels were 24% of the gap off on average, and mostly too high. The tests of the method as it's run here weren't blind: the calculation, and our rules for which values count, were refined after results on those cases had been seen, though nothing was fitted to them."}, "values": {"host_band_gap_eV": 0.8, "stable_charges": [2, 1, 0], "further_charges_may_be_stable": true, "transition_levels": [{"charges": "+2/+1", "above_valence_band_eV": 0.05, "below_conduction_band_eV": 0.76}, {"charges": "+1/0", "above_valence_band_eV": 0.71, "below_conduction_band_eV": 0.09}]}}, "DD-RSH-CAM": {"method": {"name": "DD-RSH-CAM supercell at one k-point, with the atoms relaxed from where r²SCAN+rVV10 left them after a search in PBEsol, and also from where the other hybrid did, and corrected for its size, with r²SCAN+rVV10's changes of energy in a larger supercell of 128 atoms at four k-points", "program": "Our DFT code, after the semilocal runs in VASP 6.6.1, with our own scripts for the search, the relaxations and the size correction", "known_error": "As it's run here, against 9 measured levels of interstitials (all in Si or Ge), this method was 0.23 eV off on average, or 20% of the gap (54% at worst), and mostly too high, where guessing mid-gap is 26% off. Any that it didn't find in the gap (2) count as at its edge. That missed our pass mark, since it lacked over a fifth of the levels. It gave no value for 1 more. For impurities of all sorts it missed our pass mark in Ge, since it lacked over a fifth of the levels and it often mistook the change from one guest to another: 30 levels were 23% of the gap off on average, and mostly too high. The tests of the method as it's run here weren't blind: the calculation, and our rules for which values count, were refined after results on those cases had been seen, though nothing was fitted to them."}, "values": {"host_band_gap_eV": 0.59, "stable_charges": null, "transition_levels": [{"charges": "+2/+1", "above_valence_band_eV": null, "below_conduction_band_eV": null}, {"charges": "+1/0", "above_valence_band_eV": null, "below_conduction_band_eV": null}]}}}, "formation_energy_from_the_elements_in_mid_gap": {"about": "The guest comes from its element at 0 K, and any atom that it replaces returns to its own, so no compound limits their chemical potentials. The Fermi level is in the middle of HSE06's gap, and each method has its own lowest charge there. The elements have r²SCAN's structures and magnetic orders in each method, but for weak moments and moves worth under 0.05 eV, and any change that r²SCAN found in a larger supercell is added in each. Unless it's noted otherwise, the r²SCAN and rev-vdW-DF2 values are VASP's, shifted by our DFT code's difference from it on single points in r²SCAN. The HSE06 value comes from the same code and supercells as its levels, with no dispersion forces. The rev-vdW-DF2 value comes from single points in VASP on r²SCAN's structures and spins, at each charge within 0.5 eV of the lowest in r²SCAN. HSE06's and rev-vdW-DF2's formation energies haven't been checked against measurements. The charge in mid-gap is 0 in r²SCAN+rVV10, +1 in HSE06, 0 in rev-vdW-DF2. HSE06's value rests on elemental Ni, and a hybrid is poorly suited to a magnetic metal.", "r²SCAN+rVV10": {"program": "VASP, shifted towards our DFT code", "charge": 0, "energy_eV": 1.29}, "HSE06": {"program": "our DFT code", "charge": 1, "energy_eV": 0.75, "by_charge_with_fermi_level_at_valence_band_top_eV": {"+2": 0.3, "+1": 0.35, "0": 1.06}}, "rev-vdW-DF2": {"program": "VASP, shifted towards our DFT code", "charge": 0, "energy_eV": 1.24}, "agreement": {"on_the_sign": "they agree", "spread_eV": 0.54, "spread_as_percent_of_the_mean_size": 49}}, "explaining_quantities": {"about": "These are for the first supercell, and the charges that came out stable, except those whose energy is only an estimate. Each functional relaxes from the last one's structure, and stops once it's predicted to gain under 8 meV more (16 in r²SCAN, after its first step), so distances may be a few hundredths of an Å off its own minimum, or still the last one's. One k-point can split bonds that should be equal, by as much as 6% for a soft centre in a narrow gap, and so a splitting of that size doesn't show a real distortion. A guest's move off its site may be false too. Orbitals are Kohn–Sham ones at the supercell's one k-point, which misses the band edges, and count from that functional's own valence-band top with no correction for the cell's charge, so they aren't transition levels. The nearest atoms needn't all be bonded.", "host_band_edges_on_r²SCAN+rVV10's_structure_with_the_mean_potentials_aligned": {"r²SCAN+rVV10": {"valence_band_top_eV": 0.0, "conduction_band_bottom_eV": 0.6}, "HSE06": {"valence_band_top_eV": -0.15, "conduction_band_bottom_eV": 0.66}}, "host_static_permittivity_in_r²SCAN_principal_values": [217.1, 217.1, 217.1], "r²SCAN+rVV10": {"moments_and_shares": "within VASP's atomic spheres", "by_charge": {"+2": {"nearest_atoms_Å": {"S": [2.31, 2.33, 2.37, 2.4], "Pb": [2.79, 2.84]}, "largest_move_of_a_host_atom_Å": 0.4, "the_cell's_moment_μB": 2, "moment_on_the_guest_μB": 1.22, "highest_filled_orbital": {"eV": -0.4, "percent_on_the_guest": 3}, "lowest_empty_orbital": {"eV": 0.03, "percent_on_the_guest": 68}}, "+1": {"nearest_atoms_Å": {"S": [2.19, 2.26, 2.3], "Pb": [2.57]}, "largest_move_of_a_host_atom_Å": 0.77, "the_cell's_moment_μB": 1, "moment_on_the_guest_μB": 0.77, "highest_filled_orbital": {"eV": -0.38, "percent_on_the_guest": 23}, "lowest_empty_orbital": {"eV": 0.51, "percent_on_the_guest": 70}}, "0": {"no_atom_moved_in_this_functional": true, "nearest_atoms_Å": {"S": [2.13, 2.14], "Pb": [2.52, 2.52]}, "largest_move_of_a_host_atom_Å": 0.43, "the_cell's_moment_μB": 0, "highest_filled_orbital": {"eV": -0.23, "percent_on_the_guest": 77}, "lowest_empty_orbital": {"eV": 0.95, "percent_on_the_guest": 8}}}}, "HSE06": {"moments_and_shares": "Hirshfeld's and Voronoi's, in our DFT code", "by_charge": {"+2": {"nearest_atoms_Å": {"S": [2.33, 2.34, 2.37, 2.39], "Pb": [2.82, 2.87]}, "largest_move_of_a_host_atom_Å": 0.42, "the_cell's_moment_μB": 2, "moment_on_the_guest_μB": 1.46, "highest_filled_orbital": {"eV": -0.45, "percent_on_the_guest": 1}, "lowest_empty_orbital": {"eV": 0.85, "percent_on_the_guest": 52}}, "+1": {"nearest_atoms_Å": {"S": [2.24, 2.31, 2.33], "Pb": [2.57]}, "largest_move_of_a_host_atom_Å": 0.75, "the_cell's_moment_μB": 1, "moment_on_the_guest_μB": 0.91, "highest_filled_orbital": {"eV": -0.46, "percent_on_the_guest": 1}, "lowest_empty_orbital": {"eV": 1.09, "percent_on_the_guest": 3}}, "0": {"nearest_atoms_Å": {"S": [2.14, 2.15], "Pb": [2.54, 2.54]}, "largest_move_of_a_host_atom_Å": 0.45, "the_cell's_moment_μB": 0, "highest_filled_orbital": {"eV": -0.34, "percent_on_the_guest": 30}, "lowest_empty_orbital": {"eV": 1.18, "percent_on_the_guest": 2}}}}, "DD-RSH-CAM": {"moments_and_shares": "Hirshfeld's and Voronoi's, in our DFT code", "by_charge": {"+2": {"is_settled": false, "nearest_atoms_Å": {"S": [2.39, 2.39, 2.41, 2.42], "Pb": [2.9, 2.92]}, "largest_move_of_a_host_atom_Å": 0.44, "the_cell's_moment_μB": 2, "moment_on_the_guest_μB": 1.79, "highest_filled_orbital": {"eV": -0.5, "percent_on_the_guest": 0}, "lowest_empty_orbital": {"eV": 0.88, "percent_on_the_guest": 1}}}}}, "structure": {"host": {"relaxed_in": "r²SCAN+rVV10", "relaxed_by": "our DFT code", "cell": {"a": 5.942}, "sites": [["Pb", "4a", 0, 0, 0], ["S", "4b", 0.5, 0.5, 0.5]], "starting_structure": "a measured one from the Crystallography Open Database"}, "defect_in_r²SCAN+rVV10": {"supercell_vectors_Å": [[8.913, 0.0, -8.913], [0.0, 8.913, -8.913], [8.913, 8.913, 0.0]], "the_16_nearest_atoms_from_the_guest_by_charge_Å": {"+2": [["S", 1.44, -1.02, 1.5], ["S", -1.52, -1.01, -1.45], ["S", 1.25, 1.55, -1.28], ["S", -1.32, 1.52, 1.31], ["Pb", 1.64, -1.48, -1.7], ["Pb", -1.76, -1.46, 1.69], ["Pb", 1.59, 1.93, 1.66], ["Pb", -1.7, 1.91, -1.62], ["Pb", 1.44, -4.17, 1.51], ["Pb", -1.57, -4.18, -1.51], ["S", 1.44, -4.29, -1.45], ["S", -1.51, -4.3, 1.5], ["S", 4.41, -1.22, -1.48], ["Pb", 4.4, -1.23, 1.5], ["S", 1.45, -1.23, -4.45], ["Pb", 1.43, -1.23, 4.46]], "+1": [["S", -0.83, -1.03, 1.75], ["S", -0.8, 1.77, -1.16], ["S", 1.85, -0.83, -1.07], ["Pb", -1.37, -1.43, -1.65], ["Pb", -0.94, 2.09, 1.84], ["Pb", 2.16, -0.99, 1.83], ["Pb", 2.09, 2.04, -1.24], ["S", 2.15, 2.02, 1.84], ["S", -4.08, -0.98, -1.12], ["Pb", -3.93, -0.99, 1.75], ["S", -0.88, -4.17, -1.17], ["Pb", -0.93, -4.02, 1.72], ["S", -0.82, -0.98, -4.33], ["Pb", -3.94, 1.97, -1.21], ["Pb", 2.0, -3.97, -1.22], ["S", -3.8, 1.99, 1.82]], "0": [["S", -1.51, 0.0, 1.5], ["S", 1.51, -0.01, -1.52], ["Pb", 1.81, 0.0, 1.76], ["Pb", -1.77, -0.01, -1.8], ["Pb", -1.39, 2.91, 1.43], ["Pb", -1.39, -2.91, 1.43], ["Pb", 1.47, -2.91, -1.42], ["Pb", 1.46, 2.91, -1.43], ["S", 1.53, 2.99, 1.5], ["S", 1.53, -3.0, 1.5], ["S", -1.54, -3.0, -1.57], ["S", -1.54, 3.0, -1.57], ["Pb", -4.47, 0.0, 1.48], ["Pb", -1.47, 0.0, 4.48], ["Pb", 1.51, 0.0, -4.5], ["Pb", 4.5, 0.0, -1.5]]}}}, "notes": {"on all the methods": ["Charges from +4 to 0 were calculated, in a supercell of 54 atoms whose images lie 12.6 Å apart. There, at one mean-value k-point, away from Γ, VASP relaxed 106 defect structures with PBEsol, and then, with r²SCAN+rVV10, the best at each charge that the defect held. A relaxation stops, often at its first step in the second functional, once it is predicted to gain under 4 meV more in the first or 8 meV in the second (16 after its first step), and that gain is counted. One that runs out of steps may have up to 50 meV left. The size correction (after Kumagai and Oba) uses a static permittivity of over 200. Of the structures in PBEsol, 72 began from random places, at charges of +2, +1 and 0, and seven of these came to no usable end. An earlier best structure at each such charge was also relaxed further in PBEsol, towards a tolerance of 0.2 meV. Where PBEsol left other forms near the best there, the lowest few were relaxed in r²SCAN+rVV10 too. Last, four in PBEsol began from the best structure of a nearby charge. That stage, with its finds carried to nearby charges, lowered the first supercell's own state by 0.14 eV at +1 and 0.25 eV at 0. Since the first supercell's size can decide between close structures, five more of them, at charges of +1 and 0, were relaxed in r²SCAN+rVV10 in a larger one too. No clearly lower state came of that.", "Only its likeliest places and some random ones were calculated, so a lower one may have been missed.", "A guest that takes a host atom's site, and leaves that atom between the others, can count as this defect too, but the search often misses such forms. The values aren't compared with those of the two as separate defects, which may cost less.", "Only the nearest neighbours are listed, so longer bonds may be left out.", "Every value leaves out spin–orbit coupling, which in r²SCAN+rVV10 narrows the host's gap by 0.48 eV (82%).", "The host was relaxed with its symmetry kept. On a coarser k-mesh that both codes took, VASP's gap with the supercell's PAW files differs from our DFT code's in HSE06 by +0.011 eV (+1.4%), and in DD-RSH-CAM by +0.051 eV (+8.7%). The conduction-band bottom is set by our DFT code's gap, so depths below it from VASP's cells would change by as much against VASP's own.", "DD-RSH-CAM's share of exact exchange comes from the electronic permittivity in r²SCAN, and wasn't made self-consistent. Fitted to the screening in the random-phase approximation on r²SCAN's bands, its inverse range is 1.22 Å⁻¹.", "Spin–orbit coupling closes the host's gap in r²SCAN, or nearly does, and may invert its bands, so that gap's change may understate how far the edges move.", "The search can still miss a lower structure. In 91 settled defects of a random sample, twelve further random starting structures at each charge that they held lowered the least energy at some Fermi level by over 0.1 eV in 11, in r²SCAN's first supercell. The median of those falls was 0.4 eV (17% of the gap), and the largest 1.9 eV. Counting unstable charges too, 27 of 424 states fell by over 0.1 eV. This record's search had one more round than was tested there, and how often that still misses a structure wasn't measured.", "At a charge of +1 and 0, the search's last stage replaced its earlier state, for a gain of under 0.5 eV. That earlier state could still be the lower in a larger supercell or a hybrid.", "To scale any error here, 0.1 eV is 12% of this crystal's gap in HSE06. The tests and other runs of ours that the methods' notes cite mostly used earlier builds of the programs."], "on r²SCAN+rVV10": ["Aligned by the mean electrostatic potential, HSE06's valence-band top lies 0.15 eV below r²SCAN+rVV10's, and its conduction-band bottom 0.06 eV above r²SCAN+rVV10's, whose gap is 0.60 eV with the supercell's settings. Unless it is said below, a deep level stays put while those edges move, so its depth changes by that edge's shift.", "With r²SCAN+rVV10, VASP also relaxed the states that are stable or nearly so in a larger supercell, of 128 atoms whose images lie 16.8 Å apart, and corrected them likewise. That changed their energies by +0.03 eV at +2, +0.11 eV at +1 and +0.14 eV at 0. In that cell they and the perfect crystal were last relaxed with four k-points in place of one, which by itself changed their energies by up to 0.04 eV. The results include those changes, while the structures and the relaxation that follows a capture are the first cell's. Any other charge takes the change of the nearest one that was repeated. Counting from the valence-band top, the first cell alone gave (+1/0) at 0.32 eV. A still larger cell might move the formation energy by up to as much again, either way.", "At a charge of +2, with two unpaired electrons and 70% of the atoms' spin on one Ni, it has 4 S at 2.31 to 2.40 Å and 1 Pb at 2.79 Å. At a charge of +1, with one unpaired electron and 79% of the atoms' spin on one Ni, it has 3 S at 2.19 to 2.30 Å and 1 Pb at 2.57 Å, and one Pb atom has moved 0.8 Å away from it. At a charge of 0, it has 2 S at 2.13 Å and 2 Pb at 2.52 Å.", "From its element at 0 K, whatever else that would form, it costs 0.01 eV less.", "At a charge of +1 the defect can capture an electron from the conduction-band bottom, which frees 0.45 eV. The atoms then move, by 13.7 amu^½ Å in mass-weighted distance, and give 0.33 eV to phonons, so the emission peaks at 0.12 eV. Of that relaxation, 0.11 eV is the correction for the cell's size, mostly for the ions' polarisation beyond it. The motion and its forces are only those within the cell. By the forces that set off that motion, the phonons' mean energy is 15 meV. That makes the band 0.16 eV wide at half its height in the cold, and 0.31 eV at 300 K. The two states' parabolas cross 0.01 eV up, which is the classical barrier to capture without light. Any error in HSE06's gap passes into these energies. The two charges' structures weren't found in matching places and orientations, and copies that are alike in the crystal can differ in energy in this supercell at its one k-point. So the final state was relaxed again from its copy nearest the initial structure, and ended 0.10 eV higher. The forces lead towards that copy, so the relaxation and distance above are to it. Stiff modes rule the phonons' mean energy, and far softer ones the atoms' motion, so that Huang–Rhys factor can't be trusted. This isn't the light of a transition within Ni's own d or f shells, which wasn't calculated. By these energies so much of what the capture frees goes to phonons that it would hardly give light, so its peak and width are only for information. In our tests of an earlier version of this method in GaN, emission peaks were 0.15 to 0.9 eV too low, or 4 to 26% of its gap.", "Where Ni has a partly filled d or f shell, its levels are less sure, since r²SCAN misplaces such a shell. No run was made at a negative charge, since the search stops where PBEsol shows no level of the defect's own for more electrons, so such a state isn't ruled out. That near the valence-band top, and at so high a charge, (+2/+1) may not lie in the gap at all, given the error of the correction for the cell's size.", "The level (+2/+1) lies inside r²SCAN's own valence band, and would leave the gap if it moved with that edge to HSE06's.", "The chemical potentials rest on energies at 0 K in r²SCAN+rVV10, by our DFT code, of the elements, the host and any competing phases, each relaxed within its symmetry and searched for lower magnetic states in small cells. Those phases were picked from lists of known and predicted crystals by earlier calculations and learned potentials' estimates, so one may have been missed. Unmeasured cells that seem to be only the host with a little of the guest weren't counted."], "on HSE06": ["Our DFT code then relaxed the perfect cell and three of the defect's structures in HSE06, on the same lattice but without dispersion forces. The perfect cell's atoms hardly moved. The valence-band top is the perfect cell's highest level, moved by HSE06's step from its k-point to the true top, and the gap of 0.8 eV is HSE06's by our DFT code.", "At each structure's end our DFT code searched for a lower electronic state, with the net spin free. The atoms were held in that search, so it can miss a state that is lower only once they have moved. For the states that count it found none more than 0.03 eV lower.", "With r²SCAN+rVV10, VASP also relaxed the states that are stable or nearly so in a larger supercell, of 128 atoms whose images lie 16.8 Å apart, and corrected them likewise. That changed their energies by +0.03 eV at +2, +0.11 eV at +1 and +0.14 eV at 0. In that cell they and the perfect crystal were last relaxed with four k-points in place of one, which by itself changed their energies by up to 0.04 eV. HSE06 wasn't run in that cell, and its energies at those charges are given the same changes. Any other charge takes the change of the nearest one that was repeated.", "As the Fermi level rises through the gap, the defect's charge goes from +2 to +1, then 0. (+2/+1) lies 0.05 eV above the valence-band top and 0.76 eV below the conduction-band bottom. (+1/0) lies 0.71 eV above the valence-band top and 0.09 eV below the conduction-band bottom. No negative state was found to be stable in the gap.", "Counting from the valence-band top, the study from r²SCAN+rVV10's energies, in the same gap, has (+2/+1) at 0.01 eV; (+1/0) at 0.35 eV.", "At a charge of +2, with two unpaired electrons and 73% of the atoms' spin on one Ni, it has 4 S at 2.33 to 2.39 Å and 1 Pb at 2.82 Å. At a charge of +1, with one unpaired electron and 84% of the atoms' spin on one Ni, it has 3 S at 2.24 to 2.33 Å and 1 Pb at 2.57 Å, and one Pb atom has moved 0.7 Å away from it. At a charge of 0, it has 2 S at 2.15 Å and 2 Pb at 2.54 Å.", "The defect's own relaxation in HSE06 gained 0.03 eV at +2, 0.04 eV at +1 and 0.01 eV at 0.", "Where Ni has a partly filled d or f shell, its levels are less sure, since its starting structures and spins come from semilocal functionals, and a hybrid too can misplace such a shell. No run was made at a negative charge, since the search stops where PBEsol shows no level of the defect's own for more electrons, so such a state isn't ruled out. That near the valence-band top, and at so high a charge, (+2/+1) may not lie in the gap at all, given the error of the correction for the cell's size."], "on DD-RSH-CAM": ["Our DFT code then relaxed the perfect cell and four of the defect's structures in DD-RSH-CAM, on the same lattice but without dispersion forces. The perfect cell's atoms hardly moved. The valence-band top is the perfect cell's highest level, moved by DD-RSH-CAM's step from its k-point to the true top, and the gap of 0.6 eV is DD-RSH-CAM's by our DFT code. DD-RSH-CAM's share of exact exchange falls from 100% at short range to 7% at long range, which is the inverse of the crystal's electronic permittivity, and is half way between at 0.4 Å.", "At each structure's end our DFT code searched for a lower electronic state, with the net spin free. The atoms were held in that search, so it can miss a state that is lower only once they have moved. At a charge of 0 the state that counts is that search's, with opposed moments and no net spin, and lies 0.67 eV below the state with no net spin from which the search began, which is part of its gain on relaxing.", "At a charge of 0 the defect was also relaxed from the structure and spin that it has in HSE06, which gave no clearly lower state that it holds tightly.", "With r²SCAN+rVV10, VASP also relaxed the states that are stable or nearly so in a larger supercell, of 128 atoms whose images lie 16.8 Å apart, and corrected them likewise. That changed their energies by +0.03 eV at +2, +0.11 eV at +1 and +0.14 eV at 0. In that cell they and the perfect crystal were last relaxed with four k-points in place of one, which by itself changed their energies by up to 0.04 eV. DD-RSH-CAM wasn't run in that cell, and its energies at those charges are given the same changes. Any other charge takes the change of the nearest one that was repeated.", "As the Fermi level rises through the gap, the defect's charge seems to go from +2 to +1, then 0. (+2/+1) isn't settled: at a charge of +1, a further electron may well be held like the one before it, but this method can't show by how much. (+1/0) isn't settled: at a charge of +1, a further electron may well be held like the one before it, but this method can't show by how much. It isn't known whether the defect can turn negative.", "Counting from the valence-band top, the study from r²SCAN+rVV10's energies, in HSE06's gap of 0.8 eV, has (+2/+1) at 0.01 eV; (+1/0) at 0.35 eV. That puts (+2/+1) 0.79 eV and (+1/0) 0.45 eV below HSE06's conduction-band bottom.", "At a charge of +2, with two unpaired electrons and 89% of the atoms' spin on one Ni, it has 4 S at 2.39 to 2.42 Å and 1 Pb at 2.90 Å.", "At a charge of 0 it can rearrange, but the best such structure that was found misses being stable by 0.61 eV where it comes nearest: it has 2 S at 2.26 Å and 2 Pb at 2.60 Å.", "The defect's own relaxation in DD-RSH-CAM gained 0.10 eV at +2, 0.11 eV at +1 and 0.71 eV at 0.", "Where Ni has a partly filled d or f shell, its levels are less sure, since its starting structures and spins come from semilocal functionals, and a hybrid too can misplace such a shell.", "These further numbers aren't settled. By DD-RSH-CAM's own states, at +2, +1 and 0, (+2/+1) lies 0.29 eV inside the conduction band, and (+1/0) lies 0.32 eV inside the conduction band. The energy of so spread an electron depends on the cell. At its one k-point, the perfect crystal's lowest empty level lies 0.37 eV above the conduction-band bottom, and the electron gains up to 0.12 eV by exchange with itself."]}, "run_times": ["HSE06 single point, with a search for lower states, in our DFT code (54 atoms): 403 s on 8 vCPUs (Intel Xeon).", "HSE06 relaxation, with a search for lower states, in our DFT code, 4 runs (54 to 55 atoms): 96 to 1,897 s each on 8 vCPUs (AMD EPYC, Intel Xeon).", "HSE06 band edges of the host in our DFT code (2 atoms): 17 s on 16 vCPUs (AMD EPYC).", "DD-RSH-CAM single point, with a search for lower states, in our DFT code (54 atoms): 337 s on 8 vCPUs (Intel Xeon).", "DD-RSH-CAM relaxation, with a search for lower states, in our DFT code, 5 runs (54 to 55 atoms): 187 to 5,805 s each on 8 vCPUs (AMD EPYC).", "DD-RSH-CAM band edges of the host in our DFT code (2 atoms): 12 s on 16 vCPUs (Intel Xeon).", "HSE06 single point of a reference in our DFT code (1 atoms): 94 s on 8 vCPUs (AMD EPYC).", "r²SCAN+rVV10 single point, with a search for lower states, in our DFT code, 4 runs (54 to 55 atoms): 44 to 97 s each on 8 vCPUs (AMD EPYC).", "r²SCAN+rVV10 single point of a reference in our DFT code (1 atoms): 5 s on 8 vCPUs (AMD EPYC).", "G₀W₀ of the host in our DFT code (2 atoms): 8 s on 16 vCPUs (AMD EPYC).", "G₀W₀ of a doped supercell in our DFT code (55 atoms): 78 s on 16 vCPUs (AMD EPYC)."]}